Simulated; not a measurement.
{"formula": "Mo2RuPd", "space_group": "I4/mmm", "property": "Bader charges", "method": {"name": "r²SCAN, with Bader's analysis of the density", "program": "our DFT code", "known_error": "In our tests on over 100 crystals, our DFT code's and VASP's mean charges of an element differed by 0.01 e in the median, and by about 0.3 e at most, in perchlorates, where our DFT code's match a calculation with all the electrons."}, "notes": ["A Bader charge is not an oxidation state: in a salt it's usually smaller, and in an alloy it also counts how the atoms share the space.", "Our own script averages the atoms' charges, and gives any maximum of the density on a bond between two like atoms of a non-metal or metalloid to those atoms.", "Electrons between the atoms, as in an electride, count as an atom's unless the density has a maximum there."], "values": {"mean_charges_e": {"Mo": 0.63, "Ru": -0.52, "Pd": -0.73}, "mean_basin_volumes_Å3": {"Mo": 13.7, "Ru": 15.8, "Pd": 15.6}}, "structure": {"cell": {"a": 3.888, "c": 7.782}, "sites": [["Mo", "4d", 0, 0.5, 0.25], ["Ru", "2a", 0, 0, 0], ["Pd", "2b", 0, 0, 0.5]], "relaxed_in": "r²SCAN", "starting_structure": "a calculated one from the Alexandria database"}, "ground_state": {"method": "r²SCAN", "program": "our DFT code", "energy_above_hull_meV_per_atom": 71, "magnetic_order": "none"}, "run_times": {"this_property": ["Our DFT code, r²SCAN single point with Bader charges (4 atoms, 3,456 k-points): 33 s on 4 vCPUs (Intel Xeon)."]}}